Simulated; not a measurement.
{"formula": "Al2GeO4F2", "space_group": "Pnma", "property": "Bader charges", "method": {"name": "r²SCAN, with Bader's analysis of the density", "program": "our DFT code", "known_error": "In our tests on over 100 crystals, our DFT code's and VASP's mean charges of an element differed by 0.01 e in the median, and by about 0.3 e at most, in perchlorates, where our DFT code's match a calculation with all the electrons."}, "notes": ["A Bader charge is not an oxidation state: in a salt it's usually smaller, and in an alloy it also counts how the atoms share the space.", "Our own script averages the atoms' charges, and gives any maximum of the density on a bond between two like atoms of a non-metal or metalloid to those atoms.", "The remaining notes are on the crystal's structure and ground state.", "The gap in r²SCAN is typically 20 to 30% too narrow, by our tests."], "values": {"mean_charges_e": {"Al": 2.62, "Ge": 2.54, "O": -1.49, "F": -0.91}, "mean_basin_volumes_Å3": {"Al": 3.1, "Ge": 7.5, "O": 13.2, "F": 12.4}}, "structure": {"cell": {"a": 8.988, "b": 8.529, "c": 4.758}, "sites": [["Al", "8d", 0.131, 0.082, 0.093], ["Ge", "4c", 0.4399, 0.25, 0.9003], ["O", "4c", 0.0345, 0.25, 0.2786], ["O", "4c", 0.2462, 0.25, 0.9563], ["O", "8d", 0.0088, 0.5838, 0.2063], ["F", "8d", 0.249, 0.5534, 0.8959]], "relaxed_in": "r²SCAN", "starting_structure": "a measured one from the Crystallography Open Database"}, "ground_state": {"method": "r²SCAN", "program": "our DFT code", "energy_above_hull_meV_per_atom": 0, "magnetic_order": "none"}, "run_times": {"this_property": ["Our DFT code, r²SCAN single point with Bader charges (36 atoms, 108 k-points): 13 s on 16 vCPUs (AMD EPYC)."]}}